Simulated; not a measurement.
{"formula": "AlSiS3", "space_group": "P-31m", "property": "band gap", "method": {"name": "HSE06, without phonons or spin–orbit coupling, but for the values that name the coupling", "program": "dft", "known_error": "In our tests on 150 semiconductors to which it gave 1 to 4 eV, HSE06 missed the measured gap by 0.3 eV on average, and was up to about 1 eV too narrow in ionic ones."}, "notes": ["HSE06's band edges were sought on its k-mesh, at points where the ground state's bands lie at or near their edges, and where its own levels pointed to a narrower gap. So a place that symmetry doesn't fix is usually taken from those bands, and is only rough.", "Coordinates of k are in the reciprocal axes of the conventional cell."], "structure": {"cell": {"a": 5.94, "c": 6.411}, "sites": [["Al", "2c", "1/3", "2/3", 0], ["Si", "2e", 0, 0, 0.1718], ["S", "6k", 0.3525, 0, 0.2398]], "relaxed_in": "r²SCAN+rVV10", "starting_structure": "a calculated one from the Alexandria database"}, "values": {"band_gap_eV": 3.11, "gap_type": "indirect", "valence_top_at": "near k = (0.26, 0.23, 0.17)", "conduction_bottom_at": "Γ", "least_direct_gap_eV": 3.24, "least_direct_gap_at": "near k = (0.33, 0.33, 0.25)", "band_gap_with_spin_orbit_eV": 3.11}, "ground_state": {"method": "r²SCAN+rVV10", "program": "dft", "energy_above_hull_meV_per_atom": 47, "band_gap_eV": 2.55, "magnetic_order": "none"}, "notes_on_the_results": {"notes": ["Spin–orbit coupling doesn't change the gap in r²SCAN on this structure, and so is taken not to change HSE06's.", "The remaining notes are on the crystal's structure and ground state.", "An estimate puts this formula's other structure higher. It rests on a stored DFT result in the DFT code's r²SCAN, shifted by a fit to the scale of the DFT code's r²SCAN+rVV10. Only the shift depends on a structure that a learned potential relaxed."]}, "run_times": {"this_property": ["HSE06 single point with band energies (10 atoms, 4×4×4 k-mesh, bands at 3 k-points): 18 s on 16 vCPUs (AMD EPYC).", "r²SCAN single point, 2 runs (10 atoms): 5 s (4×4×4 k-mesh) and 8 s (294 k-points) on 4 vCPUs (AMD EPYC).", "r²SCAN single point with band energies, 3 runs (10 atoms, 4×4×4 k-mesh): from 7 s (bands at 45 k-points) to 11 s (bands at 63 k-points) on 4 vCPUs (AMD EPYC), summing to 27 s.", "r²SCAN+SOC single point with band energies (10 atoms, 4×4×4 k-mesh, with a search for the band edges over many further k-points): 7 s on 16 vCPUs (AMD EPYC).", "Together these used 9.3 vCPU-minutes.", "Of these, the runs added for a study of the band edges with spin–orbit coupling (methods run: r²SCAN, r²SCAN+SOC) used 4.5 vCPU-minutes.", "A calculation may also rest on runs that weren't added for it."]}}